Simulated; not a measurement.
{"material": "amorphous SiO₂/largely crystalline HfO₂ with an oxide layer of 50% Ca and 50% Pb", "family": "dipole layers between amorphous silica and largely crystalline hafnia", "design": {"dopant": "Ca", "codopant": "Pb", "share": 50}, "added_cations_1e14_per_cm2": {"Ca": 3.63, "Pb": 3.63}, "method": "Learned potentials made this structure. NEP89 quenched the two films, and PET-MAD relaxed them, and then, with every mass set to 25 u, melted the middle of the stack at 5000 K, held it at 3200 K for 4.5 ps, cooled it to 1400 K in 9 ps and then to 100 K, and relaxed it. r²SCAN at 500 eV (PAW, Γ point, dipole correction) then relaxed it for up to 12 steps, towards 0.12 eV/Å. Atoms tagged 0 stayed where the potentials put them, and those tagged 2 moved as one body. The undoped stacks' and crystalline oxides' values were calculated beforehand in the DFT code, with the same PAW files. A threshold shift is the vacuum step of a blank, which is the same stack with a layer of HfO₂, less this stack's.", "check_against_measurements": "This method missed its check: for six elements, differences between mean shifts were 0.32 V off, where 0.25 was allowed and predicting no change gives 0.44. That supports a large change's direction, and not its size. The other quantities are unchecked. No measured shift was compared for Ca. No measured shift was compared for Pb.", "limits": "There is no silicon channel, gate metal or fixed charge, and the layer was put at the interface by hand. The potentials have no explicit long-range electrostatics. PET-MAD's energies favour large dipoles more than r²SCAN's do, so it probably exaggerates differences between layers. The slab's free faces can set its gap. The melt's height is fixed by an assumed volume for each oxide, which the added thickness mostly repeats.", "note": "This is one small glass. Its step scatters from glass to glass by 0.6 to 1.2 V, depending on the layer, so only the mean of many is a prediction. A state's shares are as the DFT code divides it among the atoms, and another division would give other shares.", "zero_of_the_shifts": "The blank only adds HfO₂ to HfO₂, which should shift nothing, yet its vacuum step lies 0.26 ± 0.05 V from that of the stack with no layer, for an unknown cause. So the zero of these shifts is unsure by about that much, and those from the blank were mostly more negative than the measured ones.", "threshold_shift_of_all_cells_V": {"mean": -0.841, "standard_error": 0.073, "cells": 128, "mean_from_the_stack_with_no_layer": -0.576}, "r2SCAN": {"vacuum_step_hafnia_less_silica_eV": -0.615, "slab_gap_eV": 4.109, "highest_filled_state_shares": {"Si": 0.01, "O": 0.71, "Hf": 0.03, "Pb": 0.25, "Ca": 0.0}, "lowest_empty_state_shares": {"Si": 0.06, "O": 0.48, "Hf": 0.05, "Pb": 0.2, "Ca": 0.21}, "threshold_shift_V": -1.406, "largest_force_left_eV_per_angstrom": 0.07, "dopants": {"Ca": {"effective_coordination_number": 4.56, "oxygen_bond_angstrom": 2.335, "share_of_its_oxygens_on_Si": 0.58, "share_of_its_oxygens_on_Hf": 0.47}, "Pb": {"effective_coordination_number": 3.17, "oxygen_bond_angstrom": 2.287, "share_of_its_oxygens_on_Si": 0.31, "share_of_its_oxygens_on_Hf": 0.69}}, "Si_O_Si_bridges": 45, "oxygens_on_one_Si": 7, "O_O_bonds": 0}, "structure_from_the_learned_potentials": {"cell_angstrom": [10.5, 10.5, 29.0], "elements": "Si O O Si O O Si O O O O O O O O O O O Si Si O Si O O O O Si Si O O Si O O Si Si O Si O Si Si O O O O Si Si O O O O O O O Si Si O O O Si Si Si O O Si O O O Si O O O Si O Hf Hf O Hf O O O Hf O O Hf O O O O O O Hf Hf Hf O O O O Hf O Hf Hf O O Hf Hf O O Hf O Hf Hf O Hf O Hf O Hf O O O O O Hf O O Hf O O O Hf O O O O O O O O O O O Hf O Hf O O O O O O Pb Ca Pb Pb Pb O Ca Ca O Ca", "tags": "1101100101110010011011110110010001000101000001111001001000110110100010101112221221122122211212112222111212211222211211112211221211212112212211121111111111111111", "positions_angstrom": [[2.687, 9.768, 10.961], [3.391, 6.544, 9.869], [6.627, 9.704, 5.377], [9.613, 2.456, 12.306], [7.046, 6.636, 11.74], [6.718, 4.893, 7.571], [4.509, 2.993, 8.284], [5.884, 2.94, 9.152], [7.6, 8.615, 7.668], [0.363, 1.394, 12.544], [6.799, 8.879, 12.95], [8.268, 1.656, 12.678], [5.556, 5.339, 5.233], [1.045, 4.351, 5.894], [3.907, 9.849, 9.874], [8.348, 3.036, 8.234], [1.243, 9.675, 5.508], [4.8, 7.866, 11.375], [0.565, 6.123, 10.849], [0.204, 8.68, 6.284], [2.533, 8.381, 11.745], [9.193, 4.424, 14.701], [2.8, 0.499, 11.998], [0.573, 7.487, 10.007], [4.457, 6.346, 7.353], [9.755, 3.754, 13.279], [3.388, 6.918, 11.542], [7.862, 9.688, 6.454], [9.864, 2.401, 6.197], [0.547, 4.89, 9.846], [4.021, 10.445, 8.393], [7.293, 3.114, 5.786], [2.915, 6.08, 5.26], [0.642, 3.292, 9.838], [3.371, 5.82, 8.416], [4.822, 3.277, 6.704], [7.117, 3.914, 8.814], [9.244, 9.383, 9.825], [1.555, 5.878, 6.15], [6.3, 8.117, 11.635], [3.652, 4.265, 8.833], [3.831, 10.454, 5.273], [1.917, 5.953, 7.731], [3.85, 1.557, 8.483], [6.113, 4.17, 6.232], [1.919, 1.86, 12.152], [6.899, 8.983, 10.342], [9.57, 6.076, 11.566], [0.023, 4.68, 15.622], [1.891, 1.73, 6.126], [5.171, 9.845, 7.412], [1.851, 2.629, 10.699], [8.015, 0.734, 6.942], [0.844, 2.901, 6.63], [8.155, 5.996, 10.759], [9.223, 9.119, 5.776], [2.683, 10.059, 7.558], [0.941, 3.118, 8.244], [0.305, 8.949, 9.466], [7.972, 8.49, 9.222], [2.395, 0.167, 6.071], [4.009, 6.134, 12.88], [8.291, 6.937, 9.439], [8.362, 2.306, 6.763], [1.271, 10.022, 10.149], [4.749, 7.971, 5.354], [0.517, 7.113, 5.892], [4.431, 6.442, 5.739], [7.622, 4.599, 10.185], [0.293, 8.938, 7.891], [9.801, 2.8, 10.691], [5.069, 9.499, 5.813], [4.535, 7.323, 15.852], [6.34, 2.379, 19.582], [9.25, 0.428, 17.988], [3.699, 9.152, 21.947], [4.816, 7.403, 22.236], [6.181, 0.4, 23.708], [2.284, 7.442, 19.478], [3.697, 5.657, 21.948], [4.814, 0.402, 22.233], [10.374, 3.858, 20.085], [2.525, 2.094, 17.994], [7.48, 9.146, 23.337], [3.699, 2.154, 21.946], [10.213, 7.481, 20.144], [8.949, 5.649, 21.948], [6.225, 2.146, 21.75], [8.624, 0.396, 23.759], [10.18, 5.857, 18.198], [9.1, 7.689, 18.41], [2.231, 9.15, 23.341], [1.139, 5.606, 19.615], [3.375, 3.904, 23.76], [2.49, 0.155, 19.512], [10.483, 2.037, 17.955], [8.624, 3.895, 23.758], [4.814, 3.905, 22.234], [8.629, 7.398, 23.765], [7.476, 2.146, 23.334], [3.928, 0.579, 18.12], [7.276, 7.076, 18.969], [8.846, 0.344, 16.076], [2.228, 2.153, 23.336], [3.724, 7.291, 17.738], [0.932, 3.903, 23.71], [8.951, 9.146, 21.947], [1.21, 9.149, 19.711], [2.33, 3.973, 19.584], [10.068, 7.398, 22.239], [10.064, 3.898, 22.234], [0.98, 9.141, 21.756], [7.479, 5.647, 23.337], [7.813, 1.7, 18.488], [6.166, 8.989, 19.584], [3.38, 7.405, 23.767], [1.131, 2.181, 19.579], [5.018, 7.376, 20.148], [5.061, 2.32, 18.003], [5.382, 0.416, 19.941], [6.227, 9.144, 21.752], [6.187, 7.398, 23.71], [3.54, 3.897, 17.853], [4.972, 3.882, 20.164], [6.182, 3.901, 23.708], [2.228, 5.653, 23.34], [10.381, 0.447, 20.114], [0.975, 2.146, 21.752], [3.149, 3.778, 15.928], [0.769, 6.473, 16.426], [6.226, 5.648, 21.752], [9.464, 7.479, 16.396], [0.977, 5.647, 21.754], [2.237, 5.625, 17.672], [8.258, 3.424, 15.577], [3.375, 0.404, 23.758], [8.948, 2.145, 21.944], [7.376, 4.149, 19.276], [0.937, 7.397, 23.715], [0.933, 0.402, 23.709], [7.941, 9.455, 18.768], [6.069, 5.579, 19.64], [4.842, 5.547, 18.023], [10.065, 0.397, 22.234], [3.502, 0.253, 16.227], [8.33, 5.781, 14.358], [2.474, 2.766, 13.32], [4.737, 9.084, 18.152], [1.032, 6.894, 14.499], [2.113, 8.041, 16.768], [7.294, 1.476, 15.116], [9.075, 3.768, 17.893], [9.478, 7.704, 14.142], [1.895, 1.925, 15.611], [3.114, 8.843, 14.892], [10.484, 9.22, 18.141], [2.331, 4.933, 13.85], [5.838, 6.474, 14.213], [1.82, 6.014, 11.822], [8.397, 10.142, 11.961]]}, "structure_after_r2SCAN": {"cell_angstrom": [10.5, 10.5, 29.0], "elements": "Si O O Si O O Si O O O O O O O O O O O Si Si O Si O O O O Si Si O O Si O O Si Si O Si O Si Si O O O O Si Si O O O O O O O Si Si O O O Si Si Si O O Si O O O Si O O O Si O Hf Hf O Hf O O O Hf O O Hf O O O O O O Hf Hf Hf O O O O Hf O Hf Hf O O Hf Hf O O Hf O Hf Hf O Hf O Hf O Hf O O O O O Hf O O Hf O O O Hf O O O O O O O O O O O Hf O Hf O O O O O O Pb Ca Pb Pb Pb O Ca Ca O Ca", "tags": "1101100101110010011011110110010001000101000001111001001000110110100010101112221221122122211212112222111212211222211211112211221211212112212211121111111111111111", "positions_angstrom": [[2.693, 9.8, 10.948], [3.391, 6.568, 9.842], [6.627, 9.704, 5.377], [9.695, 2.524, 12.299], [7.046, 6.688, 11.697], [6.718, 4.893, 7.571], [4.509, 2.993, 8.284], [5.888, 2.933, 9.143], [7.6, 8.615, 7.668], [0.463, 1.501, 12.55], [6.752, 8.936, 12.896], [8.338, 1.755, 12.672], [5.556, 5.339, 5.233], [1.045, 4.351, 5.894], [3.915, 9.857, 9.866], [8.348, 3.036, 8.234], [1.243, 9.675, 5.508], [4.794, 7.906, 11.284], [0.574, 6.142, 10.83], [0.204, 8.68, 6.284], [2.536, 8.415, 11.727], [9.281, 4.596, 14.599], [2.849, 0.546, 11.957], [0.567, 7.524, 10.018], [4.457, 6.346, 7.353], [9.852, 3.854, 13.218], [3.395, 6.953, 11.512], [7.862, 9.688, 6.454], [9.864, 2.401, 6.197], [0.566, 4.919, 9.816], [4.021, 10.445, 8.393], [7.293, 3.114, 5.786], [2.915, 6.08, 5.26], [0.674, 3.322, 9.829], [3.371, 5.82, 8.416], [4.822, 3.277, 6.704], [7.117, 3.914, 8.814], [9.242, 9.413, 9.809], [1.555, 5.878, 6.15], [6.281, 8.158, 11.585], [3.652, 4.265, 8.833], [3.831, 10.454, 5.273], [1.917, 5.953, 7.731], [3.85, 1.557, 8.483], [6.113, 4.17, 6.232], [2.008, 1.934, 12.113], [6.889, 9.014, 10.292], [9.578, 6.075, 11.535], [0.107, 4.885, 15.513], [1.891, 1.73, 6.126], [5.171, 9.845, 7.412], [1.907, 2.672, 10.652], [8.015, 0.734, 6.942], [0.844, 2.901, 6.63], [8.161, 6.015, 10.744], [9.223, 9.119, 5.776], [2.683, 10.059, 7.558], [0.941, 3.118, 8.244], [0.305, 8.979, 9.469], [7.983, 8.498, 9.214], [2.395, 0.167, 6.071], [4.06, 6.194, 12.829], [8.309, 6.948, 9.421], [8.362, 2.306, 6.763], [1.28, 10.057, 10.13], [4.749, 7.971, 5.354], [0.517, 7.113, 5.892], [4.431, 6.442, 5.739], [7.609, 4.616, 10.181], [0.293, 8.938, 7.891], [9.843, 2.821, 10.671], [5.069, 9.499, 5.813], [4.706, 7.593, 15.683], [6.507, 2.652, 19.363], [9.408, 0.691, 17.765], [3.859, 9.424, 21.718], [4.976, 7.676, 22.007], [6.341, 0.673, 23.479], [2.432, 7.711, 19.26], [3.857, 5.93, 21.718], [4.974, 0.675, 22.004], [10.529, 4.119, 19.852], [2.711, 2.346, 17.843], [7.64, 9.419, 23.108], [3.859, 2.427, 21.716], [10.353, 7.77, 19.919], [9.109, 5.922, 21.719], [6.385, 2.419, 21.521], [8.784, 0.669, 23.53], [10.338, 6.135, 18.004], [9.244, 7.963, 18.184], [2.391, 9.423, 23.112], [1.304, 5.876, 19.4], [3.535, 4.177, 23.531], [2.656, 0.382, 19.306], [10.667, 2.286, 17.724], [8.784, 4.168, 23.528], [4.974, 4.178, 22.004], [8.789, 7.671, 23.536], [7.636, 2.418, 23.105], [4.109, 0.83, 17.948], [7.412, 7.361, 18.725], [8.958, 0.583, 15.871], [2.388, 2.425, 23.107], [3.884, 7.542, 17.546], [1.092, 4.176, 23.48], [9.111, 9.419, 21.718], [1.346, 9.412, 19.487], [2.485, 4.244, 19.395], [10.228, 7.671, 22.01], [10.224, 4.17, 22.005], [1.14, 9.414, 21.527], [7.639, 5.92, 23.108], [7.99, 1.974, 18.287], [6.329, 9.245, 19.362], [3.54, 7.678, 23.538], [1.285, 2.444, 19.371], [5.168, 7.635, 19.915], [5.245, 2.575, 17.774], [5.543, 0.685, 19.715], [6.387, 9.417, 21.523], [6.347, 7.671, 23.481], [3.716, 4.153, 17.691], [5.116, 4.154, 19.916], [6.342, 4.174, 23.479], [2.388, 5.926, 23.11], [10.536, 0.713, 19.886], [1.135, 2.419, 21.523], [3.286, 3.992, 15.774], [0.91, 6.717, 16.235], [6.386, 5.921, 21.522], [9.604, 7.725, 16.179], [1.137, 5.919, 21.525], [2.4, 5.872, 17.469], [8.331, 3.63, 15.486], [3.535, 0.677, 23.529], [9.108, 2.418, 21.715], [7.544, 4.416, 19.1], [1.097, 7.67, 23.486], [1.093, 0.675, 23.48], [8.106, 9.727, 18.563], [6.238, 5.85, 19.415], [5.016, 5.804, 17.794], [10.225, 0.67, 22.005], [3.643, 0.49, 16.063], [8.424, 5.937, 14.214], [2.627, 2.863, 13.224], [4.902, 9.344, 17.937], [1.116, 7.043, 14.3], [2.262, 8.277, 16.546], [7.338, 1.705, 15.032], [9.245, 4.031, 17.722], [9.585, 7.856, 13.944], [2.005, 2.12, 15.522], [3.301, 9.114, 14.718], [10.64, 9.482, 17.896], [2.408, 5.016, 13.793], [5.931, 6.567, 14.136], [1.848, 6.036, 11.774], [8.275, 10.263, 11.897]]}, "run_times": ["melt and quench of 2 cells with the learned potential PET-MAD, 64 runs (160 atoms): 2,418 to 5,605 s each on 4 vCPUs (AMD EPYC, Intel Xeon).", "r²SCAN relaxation, 128 runs (160 atoms): 101 to 1,026 s each on 16 vCPUs (AMD EPYC, Intel Xeon).", "HSE06 single point, 4 runs (160 atoms): 413 to 654 s each on 16 vCPUs (AMD EPYC)."]}